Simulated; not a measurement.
{"formula": "La4PS3", "space_group": "I4/mmm", "property": "electric field gradients and quadrupole couplings", "method": {"name": "r²SCAN+rVV10", "program": "dft", "known_error": "In our tests on 74 crystals, 83 quadrupole couplings of various elements lay typically 10% from the measured ones, and within 25% four times in five, though small ones can be far off."}, "notes": ["The gradients are for atoms at rest. Vzz is the tensor's principal value of largest size. A coupling is the size of eQVzz/h, for the isotope's tabulated quadrupole moment Q (Stone, IAEA, INDC(NDS)-0833, 2021). A site's number counts its element's sites in the structure's order."], "caution": "Some of these results are doubtful; see the notes after them.", "values": {"sites": {"La1": {"Vzz_1e21_V_per_m2": -8.66, "asymmetry": 0.04, "Vzz_axis": "at right angles to c (towards a neighbouring P)", "isotope": "139La", "quadrupole_coupling_size_MHz": 43.2, "highest_NQR_line_MHz": 9.25}, "La2": {"Vzz_1e21_V_per_m2": -4.14, "asymmetry": 0.0, "Vzz_axis": "along c (along its bonds to P and S)", "isotope": "139La", "quadrupole_coupling_size_MHz": 20.6, "highest_NQR_line_MHz": 4.42}, "P": {"Vzz_1e21_V_per_m2": -0.54, "asymmetry": 0.0}, "S1": {"Vzz_1e21_V_per_m2": 0.59, "asymmetry": 0.0, "isotope": "33S", "quadrupole_coupling_size_MHz": 0.998, "highest_NQR_line_MHz": 0.499}, "S2": {"Vzz_1e21_V_per_m2": -0.3, "asymmetry": 0.0, "isotope": "33S", "quadrupole_coupling_size_MHz": 0.508, "highest_NQR_line_MHz": 0.254}}}, "structure": {"cell": {"a": 5.912, "c": 11.817}, "sites": [["La", "4c", 0, 0.5, 0], ["La", "4e", 0, 0, 0.2474], ["P", "2a", 0, 0, 0], ["S", "2b", 0, 0, 0.5], ["S", "4d", 0, 0.5, 0.25]], "relaxed_in": "r²SCAN+rVV10", "starting_structure": "a calculated one from the Alexandria database"}, "ground_state": {"method": "r²SCAN+rVV10", "program": "dft", "energy_above_hull_meV_per_atom": 1, "magnetic_order": "none"}, "notes_on_the_results": {"notes": ["At P, S1 and S2, a coarser mesh of k-points may change the gradient by up to a quarter, or by 0.04 × 10²¹ V/m² where it is small."]}, "run_times": {"this_property": ["r²SCAN+rVV10 single point with electric field gradients, 2 runs (8 atoms): 12 s (2,025 k-points) and 12 s (972 k-points) on 16 vCPUs (AMD EPYC)."]}}